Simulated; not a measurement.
{"formula": "Mg2Pt3Zn", "space_group": "P-3m1", "property": "Bader charges", "method": {"name": "r²SCAN, with Bader's analysis of the density", "program": "our DFT code", "known_error": "In our tests on over 100 crystals, our DFT code's and VASP's mean charges of an element differed by 0.01 e in the median, and by about 0.3 e at most, in perchlorates, where our DFT code's match a calculation with all the electrons."}, "notes": ["Sites are numbered by element in the order of the structure's list, and are given only where an element's atoms differ by 0.05 e or more.", "A Bader charge is not an oxidation state: in a salt it's usually smaller, and in an alloy it also counts how the atoms share the space.", "Our own script averages the atoms' charges, and gives any maximum of the density on a bond between two like atoms of a non-metal or metalloid to those atoms.", "Electrons between the atoms, as in an electride, count as an atom's unless the density has a maximum there.", "The values leave out spin–orbit coupling."], "caution": "The crystal's structure or ground state is in some doubt; see the notes after the results.", "values": {"mean_charges_e": {"Mg": 1.63, "Pt": -1.29, "Zn": 0.6}, "charges_of_unlike_sites_e": {"Pt1": -1.38, "Pt2": -1.24}, "mean_basin_volumes_Å3": {"Mg": 4.9, "Pt": 23.0, "Zn": 10.8}}, "structure": {"cell": {"a": 4.391, "c": 5.36}, "sites": [["Mg", "2d", "1/3", "2/3", 0.1669], ["Pt", "1a", 0, 0, 0], ["Pt", "2d", "1/3", "2/3", 0.6621], ["Zn", "1b", 0, 0, 0.5]], "relaxed_in": "r²SCAN", "starting_structure": "a calculated one from the Alexandria database"}, "ground_state": {"method": "r²SCAN", "program": "our DFT code", "energy_above_hull_meV_per_atom": 46, "magnetic_order": "none"}, "notes_on_the_results": {"notes": ["The remaining notes are on the crystal's structure and ground state.", "Another structure of this formula, one from Alexandria in space group Cmmm, lies 43 meV per atom below the crystal."]}, "run_times": {"this_property": ["Our DFT code, r²SCAN single point with Bader charges (6 atoms, 972 k-points): 11 s on 4 vCPUs (AMD EPYC)."]}}